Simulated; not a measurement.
{"material": "amorphous SiO₂/largely crystalline HfO₂ with an oxide layer of 50% Dy and 50% Sr", "family": "dipole layers between amorphous silica and largely crystalline hafnia", "design": {"dopant": "Dy", "codopant": "Sr", "share": 50}, "added_cations_1e14_per_cm2": {"Dy": 3.63, "Sr": 3.63}, "method": "Learned potentials made this structure. NEP89 quenched the two films, and PET-MAD relaxed them, and then, with every mass set to 25 u, melted the middle of the stack at 5000 K, held it at 3200 K for 4.5 ps, cooled it to 1400 K in 9 ps and then to 100 K, and relaxed it. r²SCAN in our DFT code at 500 eV (PAW, Γ point, dipole correction) then relaxed it for up to 12 steps, towards 0.12 eV/Å. Atoms tagged 0 stayed where the potentials put them, and those tagged 2 moved as one body. The undoped stacks' and crystalline oxides' values were calculated beforehand in our DFT code, with the same PAW files. A threshold shift is the vacuum step of a blank, which is the same stack with a layer of HfO₂, less this stack's. The learned potential is poor for open 4f shells, so it melted Y in place of Dy, and only the DFT relaxation tells the two apart. There Dy is trivalent, with its 4f electrons held in the core, so their levels are left out of the gap.", "check_against_measurements": "This method missed its check: for six elements, differences between mean shifts were 0.32 V off, where 0.25 was allowed and predicting no change gives 0.44. That supports a large change's direction, and not its size. The other quantities are unchecked. Measured with Dy alone, in other stacks: about −0.25 V from a 1 nm cap, of which an unknown share reached the interface (Van Elshocht et al., Journal of Vacuum Science and Technology B 27, 209, 2009). Measured with Sr alone, in other stacks: the most negative of five caps of unknown dose (Kirsch et al., Applied Physics Letters, 2008), whose shifts were 0.25 to 0.6 V in size (Sivasubramani et al., VLSI Symposium 2007).", "limits": "There is no silicon channel, gate metal or fixed charge, and the layer was put at the interface by hand. The potentials have no explicit long-range electrostatics. PET-MAD's energies favour large dipoles more than r²SCAN's do, so it probably exaggerates differences between layers. The slab's free faces can set its gap. The melt's height is fixed by an assumed volume for each oxide, which the added thickness mostly repeats.", "note": "This is one small glass. Its step scatters from glass to glass by 0.6 to 1.2 V, depending on the layer, so only the mean of many is a prediction. A state's shares are as our DFT code divides it among the atoms, and another division would give other shares.", "caution": "Some of these results are doubtful; see the notes after them.", "zero_of_the_shifts": "The blank only adds HfO₂ to HfO₂, which should shift nothing, yet its vacuum step lies 0.26 ± 0.05 V from that of the stack with no layer, for an unknown cause. So the zero of these shifts is unsure by about that much, and those from the blank were mostly more negative than the measured ones.", "threshold_shift_of_all_cells_V": {"mean": -0.905, "standard_error": 0.085, "cells": 127, "mean_from_the_stack_with_no_layer": -0.65}, "r2SCAN": {"vacuum_step_hafnia_less_silica_eV": -0.04, "slab_gap_eV": 3.645, "highest_filled_state_shares": {"O": 0.96, "Si": 0.0, "Hf": 0.04, "Sr": 0.0, "Dy": 0.0}, "lowest_empty_state_shares": {"O": 0.63, "Si": 0.09, "Hf": 0.02, "Sr": 0.13, "Dy": 0.12}, "threshold_shift_V": -1.637, "largest_force_left_eV_per_angstrom": 0.053, "dopants": {"Dy": {"effective_coordination_number": 5.45, "oxygen_bond_angstrom": 2.249, "share_of_its_oxygens_on_Si": 0.52, "share_of_its_oxygens_on_Hf": 0.57}, "Sr": {"effective_coordination_number": 4.45, "oxygen_bond_angstrom": 2.506, "share_of_its_oxygens_on_Si": 0.62, "share_of_its_oxygens_on_Hf": 0.44}}, "Si_O_Si_bridges": 39, "oxygens_on_one_Si": 18, "O_O_bonds": 0}, "structure_from_the_learned_potentials": {"cell_angstrom": [10.5, 10.5, 29.0], "elements": "O O O O Si O O Si Si Si O O Si O O O O Si Si O O O O O Si Si O Si O O O O O Si Si Si O Si Si Si Si O O O O O O Si O O O O O O O O O O Si Si Si O O Si O O Si O O O Si O O O Hf O O Hf O O O Hf O O Hf O Hf Hf O O O O Hf Hf Hf O O O Hf Hf O O O O O O O Hf Hf Hf Hf O O Hf Hf O O O O Hf O O Hf Hf O Hf O Hf O O O Hf O O O O O O Hf O O O O O Sr O Dy O O Sr O Dy O O O Sr O Sr Dy O Dy O", "tags": "010010111110011101101110100110101000000001110010011010100001000001101110212112121222212221121112211222222211111112221111121121121212121222221211111111111111111111", "positions_angstrom": [[6.782, 2.084, 7.34], [10.069, 7.771, 10.141], [2.41, 1.189, 8.137], [6.141, 0.869, 5.1], [4.049, 0.172, 11.567], [6.708, 7.78, 6.369], [6.419, 7.989, 12.817], [0.114, 2.051, 10.812], [0.978, 8.385, 10.634], [6.56, 8.981, 11.577], [1.082, 7.483, 13.784], [4.824, 8.987, 5.221], [7.979, 6.825, 6.787], [3.781, 3.329, 9.364], [4.907, 9.312, 11.198], [0.696, 9.415, 11.823], [10.348, 5.186, 8.022], [2.786, 2.089, 9.415], [8.531, 7.344, 9.704], [9.706, 1.882, 7.743], [1.354, 2.718, 9.924], [0.848, 0.026, 14.323], [8.481, 5.823, 10.222], [5.014, 4.557, 7.537], [6.536, 1.357, 11.343], [10.426, 5.354, 6.407], [1.465, 5.712, 5.955], [1.25, 6.272, 12.743], [1.838, 9.059, 9.429], [2.702, 5.34, 8.233], [1.77, 7.049, 11.247], [10.083, 3.88, 5.85], [9.776, 3.386, 10.954], [9.359, 0.531, 8.577], [7.016, 2.098, 5.727], [4.957, 0.007, 5.828], [5.346, 5.989, 5.279], [6.513, 0.741, 8.197], [1.21, 9.049, 7.861], [5.143, 7.518, 5.888], [9.977, 2.309, 6.196], [7.358, 8.266, 10.353], [0.811, 1.469, 12.147], [7.968, 5.147, 14.043], [9.336, 6.486, 5.911], [7.905, 10.429, 8.216], [3.257, 0.918, 10.414], [2.366, 6.455, 7.106], [0.948, 1.643, 5.861], [7.257, 10.441, 11.797], [6.148, 1.138, 9.744], [7.331, 5.355, 6.976], [2.946, 10.362, 12.744], [8.602, 1.874, 5.387], [4.676, 5.776, 10.027], [1.222, 7.476, 7.651], [6.362, 3.542, 5.327], [3.753, 7.246, 6.752], [2.174, 0.802, 6.541], [7.599, 1.343, 16.469], [5.979, 4.816, 6.257], [10.334, 9.829, 8.136], [5.356, 10.391, 7.426], [4.13, 4.898, 8.854], [1.809, 9.721, 6.513], [7.626, 2.543, 15.415], [3.947, 7.265, 16.338], [3.577, 0.885, 5.721], [9.718, 0.891, 10.115], [4.039, 4.677, 18.119], [1.276, 0.05, 12.801], [8.545, 7.534, 8.107], [7.627, 5.636, 22.073], [6.152, 4.193, 19.551], [2.375, 6.755, 22.37], [3.612, 9.879, 18.708], [10.4, 5.584, 15.613], [9.377, 1.503, 22.371], [0.86, 10.139, 17.384], [7.625, 8.162, 21.881], [2.422, 4.215, 19.991], [4.125, 4.171, 23.47], [4.117, 2.914, 21.887], [5.875, 8.127, 23.833], [2.375, 1.506, 22.371], [7.777, 7.353, 17.973], [5.877, 6.753, 22.365], [4.124, 9.42, 23.468], [2.378, 5.321, 23.9], [2.184, 1.646, 20.138], [10.457, 2.937, 15.163], [0.622, 8.161, 21.884], [7.538, 8.235, 19.831], [0.63, 7.333, 15.71], [4.303, 3.299, 19.731], [5.878, 5.319, 23.893], [0.623, 2.912, 21.889], [9.426, 8.401, 15.691], [2.379, 0.92, 18.279], [5.876, 1.504, 22.37], [9.376, 2.876, 23.841], [2.373, 8.128, 23.839], [5.875, 0.068, 23.896], [2.376, 0.07, 23.897], [4.125, 0.389, 22.077], [7.625, 2.911, 21.885], [5.894, 1.79, 20.277], [9.418, 5.952, 18.465], [7.74, 2.865, 19.796], [0.547, 3.164, 19.714], [4.198, 8.305, 19.813], [4.135, 1.97, 18.246], [5.838, 6.923, 20.089], [0.625, 9.417, 23.468], [7.626, 9.416, 23.466], [9.376, 0.066, 23.898], [0.722, 2.196, 17.955], [9.032, 0.531, 16.409], [0.692, 4.905, 18.283], [9.571, 9.252, 17.514], [9.144, 6.945, 20.189], [7.626, 0.387, 22.079], [0.496, 1.197, 15.938], [8.838, 4.162, 15.479], [9.375, 8.125, 23.836], [2.452, 5.766, 18.648], [2.588, 7.029, 20.165], [7.627, 4.17, 23.466], [3.729, 8.618, 15.559], [9.374, 5.319, 23.895], [7.431, 1.949, 17.991], [0.626, 4.168, 23.472], [9.197, 4.271, 19.645], [5.874, 2.879, 23.838], [4.179, 7.321, 17.996], [0.626, 0.385, 22.078], [0.628, 5.634, 22.079], [2.374, 2.878, 23.843], [9.378, 6.753, 22.366], [4.117, 8.164, 21.883], [9.446, 1.827, 20.265], [4.125, 5.638, 22.078], [5.877, 9.421, 19.994], [0.181, 7.504, 17.815], [4.252, 6.776, 12.049], [7.206, 2.719, 11.71], [6.014, 5.747, 18.033], [2.49, 6.412, 16.406], [8.32, 9.816, 18.92], [7.332, 7.361, 14.961], [10.426, 5.528, 12.242], [5.731, 0.46, 18.554], [8.092, 4.94, 17.166], [5.25, 6.4, 15.9], [5.108, 1.214, 12.219], [4.258, 0.287, 14.985], [2.488, 1.507, 16.132], [2.077, 4.154, 15.403], [0.358, 5.094, 9.966], [6.339, 0.318, 16.335], [8.288, 4.557, 11.981], [2.494, 5.352, 13.175]]}, "structure_after_r2SCAN": {"cell_angstrom": [10.5, 10.5, 29.0], "elements": "O O O O Si O O Si Si Si O O Si O O O O Si Si O O O O O Si Si O Si O O O O O Si Si Si O Si Si Si Si O O O O O O Si O O O O O O O O O O Si Si Si O O Si O O Si O O O Si O O O Hf O O Hf O O O Hf O O Hf O Hf Hf O O O O Hf Hf Hf O O O Hf Hf O O O O O O O Hf Hf Hf Hf O O Hf Hf O O O O Hf O O Hf Hf O Hf O Hf O O O Hf O O O O O O Hf O O O O O Sr O Dy O O Sr O Dy O O O Sr O Sr Dy O Dy O", "tags": "010010111110011101101110100110101000000001110010011010100001000001101110212112121222212221121112211222222211111112221111121121121212121222221211111111111111111111", "positions_angstrom": [[6.782, 2.084, 7.34], [10.09, 7.777, 10.12], [2.41, 1.189, 8.137], [6.141, 0.869, 5.1], [4.046, 0.192, 11.561], [6.708, 7.78, 6.369], [6.423, 7.983, 12.769], [0.111, 2.083, 10.804], [0.998, 8.389, 10.626], [6.56, 9.004, 11.556], [1.126, 7.553, 13.744], [4.824, 8.987, 5.221], [7.979, 6.825, 6.787], [3.781, 3.331, 9.354], [4.914, 9.343, 11.181], [0.702, 9.439, 11.789], [10.348, 5.186, 8.022], [2.776, 2.101, 9.413], [8.544, 7.368, 9.705], [9.706, 1.882, 7.743], [1.339, 2.734, 9.894], [0.824, 0.071, 14.297], [8.493, 5.848, 10.216], [5.014, 4.557, 7.537], [6.532, 1.377, 11.335], [10.426, 5.354, 6.407], [1.465, 5.712, 5.955], [1.247, 6.303, 12.748], [1.855, 9.061, 9.411], [2.702, 5.34, 8.233], [1.78, 7.048, 11.227], [10.083, 3.88, 5.85], [9.789, 3.426, 10.974], [9.359, 0.531, 8.577], [7.016, 2.098, 5.727], [4.957, 0.007, 5.828], [5.346, 5.989, 5.279], [6.513, 0.741, 8.197], [1.21, 9.049, 7.861], [5.143, 7.518, 5.888], [9.977, 2.309, 6.196], [7.38, 8.311, 10.33], [0.827, 1.49, 12.12], [7.942, 5.241, 14.007], [9.336, 6.486, 5.911], [7.905, 10.429, 8.216], [3.248, 0.935, 10.411], [2.366, 6.455, 7.106], [0.948, 1.643, 5.861], [7.252, 10.464, 11.796], [6.143, 1.145, 9.732], [7.331, 5.355, 6.976], [2.942, 10.388, 12.732], [8.602, 1.874, 5.387], [4.679, 5.779, 10.024], [1.222, 7.476, 7.651], [6.362, 3.542, 5.327], [3.753, 7.246, 6.752], [2.174, 0.802, 6.541], [7.589, 1.45, 16.421], [5.979, 4.816, 6.257], [10.334, 9.829, 8.136], [5.356, 10.391, 7.426], [4.13, 4.898, 8.854], [1.809, 9.721, 6.513], [7.616, 2.648, 15.36], [3.959, 7.367, 16.277], [3.577, 0.885, 5.721], [9.704, 0.924, 10.108], [4.0, 4.808, 18.068], [1.276, 0.068, 12.784], [8.545, 7.534, 8.107], [7.613, 5.785, 22.012], [6.122, 4.32, 19.491], [2.361, 6.904, 22.309], [3.598, 10.01, 18.645], [10.379, 5.695, 15.559], [9.363, 1.653, 22.31], [0.85, 10.262, 17.346], [7.611, 8.311, 21.82], [2.4, 4.37, 19.953], [4.111, 4.32, 23.409], [4.103, 3.064, 21.826], [5.861, 8.277, 23.772], [2.361, 1.655, 22.31], [7.756, 7.484, 17.911], [5.863, 6.903, 22.304], [4.11, 9.57, 23.407], [2.364, 5.47, 23.838], [2.191, 1.796, 20.074], [10.44, 3.043, 15.147], [0.608, 8.311, 21.822], [7.509, 8.372, 19.776], [0.609, 7.438, 15.669], [4.272, 3.424, 19.669], [5.864, 5.469, 23.832], [0.609, 3.061, 21.828], [9.417, 8.513, 15.646], [2.371, 1.053, 18.229], [5.862, 1.653, 22.308], [9.362, 3.026, 23.78], [2.359, 8.277, 23.778], [5.861, 0.217, 23.835], [2.362, 0.219, 23.836], [4.111, 0.538, 22.016], [7.611, 3.061, 21.824], [5.874, 1.926, 20.207], [9.391, 6.084, 18.417], [7.72, 2.998, 19.743], [0.526, 3.298, 19.655], [4.19, 8.439, 19.755], [4.122, 2.103, 18.167], [5.824, 7.058, 20.016], [0.611, 9.566, 23.407], [7.612, 9.565, 23.405], [9.362, 0.216, 23.837], [0.722, 2.332, 17.888], [9.021, 0.638, 16.363], [0.674, 5.034, 18.225], [9.558, 9.371, 17.477], [9.124, 7.087, 20.122], [7.612, 0.536, 22.018], [0.476, 1.295, 15.888], [8.817, 4.27, 15.45], [9.361, 8.274, 23.775], [2.424, 5.904, 18.619], [2.574, 7.185, 20.106], [7.613, 4.319, 23.405], [3.826, 8.708, 15.453], [9.36, 5.468, 23.834], [7.417, 2.072, 17.931], [0.612, 4.318, 23.411], [9.173, 4.405, 19.574], [5.86, 3.028, 23.776], [4.209, 7.464, 17.924], [0.612, 0.534, 22.017], [0.614, 5.783, 22.018], [2.36, 3.028, 23.782], [9.363, 6.902, 22.305], [4.103, 8.313, 21.822], [9.433, 1.972, 20.194], [4.11, 5.787, 22.017], [5.856, 9.559, 19.954], [0.176, 7.62, 17.756], [4.275, 6.749, 12.106], [7.198, 2.748, 11.683], [5.992, 5.872, 17.996], [2.482, 6.568, 16.364], [8.288, 9.946, 18.857], [7.315, 7.461, 14.971], [10.404, 5.592, 12.247], [5.715, 0.588, 18.501], [8.065, 5.064, 17.11], [5.222, 6.443, 15.839], [5.102, 1.244, 12.203], [4.266, 0.418, 14.97], [2.469, 1.63, 16.057], [2.077, 4.232, 15.502], [0.342, 5.141, 9.998], [6.339, 0.417, 16.281], [8.265, 4.599, 11.979], [2.477, 5.364, 13.176]]}, "notes_on_the_results": {"known_limit": "Where our DFT code holds a lanthanide's 4f shell in the core, it uses pslibrary's PAW files with an added f projector. That projector was set by agreement with VASP, so a repeat in VASP isn't wholly independent. "}, "run_times": ["melt and quench of 2 cells with the learned potential PET-MAD, 64 runs (162 atoms): 2,756 to 5,917 s each on 4 vCPUs (AMD EPYC, Intel Xeon).", "r²SCAN relaxation in our DFT code, 128 runs (162 atoms): 117 to 657 s each on 16 vCPUs (AMD EPYC, Intel Xeon).", "HSE06 single point in our DFT code, 3 runs (162 atoms): 577 to 1,061 s each on 16 vCPUs (AMD EPYC, Intel Xeon)."]}